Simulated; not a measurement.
{"formula": "Cs2Li2TeSe", "space_group": "P4mm", "property": "band gap", "method": {"name": "HSE06, without phonons or spin–orbit coupling, but for the values that name the coupling", "program": "dft", "known_error": "In our tests on 150 semiconductors to which it gave 1 to 4 eV, HSE06 missed the measured gap by 0.3 eV on average, and was up to about 1 eV too narrow in ionic ones."}, "notes": ["The change that spin–orbit coupling makes to the gap is from HSE06 made self-consistent with it.", "In our tests on 16 gaps under 4 eV, HSE06 with the coupling was 0.2 eV narrower than measured on average, and it can be 1 eV narrower in an ionic crystal."], "values": {"band_gap_eV": 3.09, "gap_type": "indirect, but nearly direct", "valence_top_at": "Z", "conduction_bottom_at": "Γ", "least_direct_gap_eV": 3.11, "least_direct_gap_at": "Z", "band_gap_with_spin_orbit_eV": 2.86, "least_direct_gap_with_spin_orbit_eV": 2.87}, "structure": {"cell": {"a": 4.82, "c": 8.09}, "sites": [["Cs", "1a", 0, 0, 0], ["Cs", "1b", 0.5, 0.5, 0.3052], ["Li", "2c", 0.5, 0, 0.6739], ["Te", "1a", 0, 0, 0.49], ["Se", "1b", 0.5, 0.5, 0.8344]], "relaxed_in": "r²SCAN+rVV10", "starting_structure": "a calculated one from the Open Quantum Materials Database"}, "ground_state": {"method": "r²SCAN+rVV10", "program": "dft", "energy_above_hull_meV_per_atom": 14, "band_gap_eV": 2.56, "band_gap_with_spin_orbit_eV": 2.34, "magnetic_order": "none"}, "run_times": {"this_property": ["HSE06 single point with band energies, 2 runs (6 atoms): 10 s (18 k-points, bands at 1 k-point) and 14 s (75 k-points, bands at 4 k-points) on 16 vCPUs (Intel Xeon).", "HSE06+SOC single point with band energies (6 atoms, 18 k-points, bands at 1 k-point): 16 s on 16 vCPUs (AMD EPYC).", "Together these used 11 vCPU-minutes."]}}